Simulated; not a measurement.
{"formula": "Ni2RuIr", "space_group": "Cm", "property": "Bader charges", "method": {"name": "r²SCAN, with Bader's analysis of the density", "program": "our DFT code", "known_error": "In our tests on over 100 crystals, our DFT code's and VASP's mean charges of an element differed by 0.01 e in the median, and by about 0.3 e at most, in perchlorates, where our DFT code's match a calculation with all the electrons."}, "notes": ["A Bader charge is not an oxidation state: in a salt it's usually smaller, and in an alloy it also counts how the atoms share the space.", "Our own script averages the atoms' charges, and gives any maximum of the density on a bond between two like atoms of a non-metal or metalloid to those atoms.", "Electrons between the atoms, as in an electride, count as an atom's unless the density has a maximum there.", "The values leave out spin–orbit coupling."], "values": {"mean_charges_e": {"Ni": 0.13, "Ru": 0.1, "Ir": -0.36}, "mean_basin_volumes_Å3": {"Ni": 10.2, "Ru": 13.4, "Ir": 15.3}}, "structure": {"cell": {"a": 8.62, "b": 2.64, "c": 4.38, "beta": 100.51}, "sites": [["Ni", "2a", 0, 0, 0], ["Ni", "2a", 0.253, 0, 0.7722], ["Ru", "2a", 0.5013, 0, 0.5074], ["Ir", "2a", 0.751, 0, 0.2672]], "relaxed_in": "r²SCAN", "starting_structure": "a calculated one from the Alexandria database"}, "ground_state": {"method": "r²SCAN", "program": "our DFT code", "energy_above_hull_meV_per_atom": 73, "magnetic_order": "none"}, "run_times": {"this_property": ["Our DFT code, r²SCAN single point with Bader charges (4 atoms, 4,320 k-points): 26 s on 16 vCPUs (Intel Xeon)."]}}